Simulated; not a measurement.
{"formula": "GdAl2", "space_group": "Fd-3m", "property": "the elastic constants, and the bulk, shear and Young's moduli, in HSE06+D3", "method": {"name": "small strains in HSE06, starting from the crystal as relaxed in HSE06+D3", "program": "dft", "run_in": "HSE06+D3", "in_general": "The crystal is relaxed in HSE06, with D3 dispersion if its ground state is in HSE06+D3 or has layers, chains or molecules, and strained slightly along each independent direction, in its magnetic order. Each cell's atoms are relaxed on a coarse k-mesh, and r²SCAN's change of stress on a fine one corrects for that, except in magnetic, correlated or nearly gapless insulators. The moduli are Hill's means at 0 K. The DFT code relaxes the crystal and each strained cell's atoms, and gives the stresses. Our own scripts combine them and fit the constants.", "caveats": ["Those differ slightly, which adds to the error of any difference between the runs, and can by itself fail a check."]}, "caution": "Some of these results are doubtful; see the notes after them.", "structure": {"origin_choice": 2, "cell": {"a": 7.758}, "sites": [["Gd", "8a", 0.125, 0.125, 0.125], ["Al", "16d", 0.5, 0.5, 0.5]], "relaxed_in": "HSE06+D3", "starting_structure": "a calculated one from the Materials Project"}, "values": {"bulk_modulus_in_HSE06+D3_in_GPa": 90, "shear_modulus_in_HSE06+D3_in_GPa": 78, "Young's_modulus_in_HSE06+D3_in_GPa": 182}, "notes_on_the_results": {"notes": ["The DFT code strained the relaxed crystal in HSE06+D3. Its largest moment is 7.25 μB. Its stresses are corrected for a coarse k-mesh by runs of r²SCAN+rVV10. r²SCAN has next to no gap there, so that correction is rough.", "Elastic constants in GPa (atoms relaxed under strains of about 2%): C₁₁ = 201, C₁₂ = 34.8, C₄₄ = 75.4.", "A polycrystal, by Hill's mean: bulk modulus 90.2 GPa, shear modulus 78.4 GPa, Young's modulus 182 GPa, Poisson's ratio 0.16.", "With 216 k-points on the coarse mesh in place of 125, the bulk and shear moduli are 90.0 and 78.0 GPa, and single strains' stiffnesses move by up to 1%.", "Held at the hybrid's lattice and not its own, and with its atoms relaxed, r²SCAN+rVV10 gives a bulk modulus of 97.7 GPa and a shear modulus of 78.5 GPa."], "on_the_method": {"caveats": ["The DFT code strained the relaxed crystal in HSE06+D3. Its largest moment is 7.25 μB. Its stresses are corrected for a coarse k-mesh by runs of r²SCAN+rVV10.", "r²SCAN has next to no gap there, so that correction is rough.", "With 216 k-points on the coarse mesh in place of 125, the bulk and shear moduli are 90.0 and 78.0 GPa, and single strains' stiffnesses move by up to 1%."]}}, "run_times": {"this_calculation": ["r²SCAN+rVV10 relaxation in a fixed cell for the elastic constants, 3 runs (6 atoms, 13×13×13 k-mesh, spin-polarised): from 10 s (1 step) to 80 s (3 steps) on 16 vCPUs, summing to 2.3 min.", "HSE06+D3 relaxation in a fixed cell for the elastic constants, 3 runs (6 atoms, 5×5×5 k-mesh, spin-polarised): from 47 s (1 step) to 3.0 min (3 steps) on 16 vCPUs, summing to 5.7 min.", "r²SCAN+rVV10 single point for the elastic constants, 5 runs (6 atoms, spin-polarised): from 5 s (5×5×5 k-mesh) to 9 s (6×6×6 k-mesh) on 4 vCPUs (AMD EPYC), summing to 36 s.", "r²SCAN+rVV10 single point for the elastic constants, 3 runs (6 atoms, 13×13×13 k-mesh, spin-polarised): 7 to 35 s each on 16 vCPUs (AMD EPYC), summing to 64 s.", "HSE06+D3 single point for the elastic constants, 2 runs (6 atoms, 6×6×6 k-mesh, spin-polarised): 91 to 96 s each on 16 vCPUs (Intel Xeon).", "Together these used 3.3 vCPU-hours."]}}